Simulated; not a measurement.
{"formula": "Fe3(O2)4(PO4)2", "space_group": "C2/m", "property": "altermagnetism and spin splitting", "method": {"name": "r²SCAN+U (U = 2.5 eV on Fe)", "program": "dft", "known_error": "Its classing of a given order agreed with a second analysis for all 137 antiferromagnets in our tests, so it is as sure as the calculated order and structure."}, "notes": ["The remaining notes are on the crystal's structure and ground state.", "The crystal's O₂ or O₃ groups have unpaired electrons, which r²SCAN+U spreads into a band. The superoxides of K, Rb and Cs are really insulators (Kováčik et al., 2012, arXiv:1206.1423), and this crystal may well be one too.", "r²SCAN+U can choose the wrong magnetic order, or give one to a crystal that really has none."], "caution": "The crystal's structure or ground state is in some doubt; see the notes after the results.", "structure": {"cell": {"a": 10.104, "b": 11.221, "c": 4.582, "beta": 105.29}, "sites": [["Fe", "2a", 0, 0, 0], ["Fe", "4g", 0, 0.3686, 0], ["P", "4i", 0.3216, 0, 0.4234], ["O", "4i", 0.1667, 0, 0.3057], ["O", "4i", 0.387, 0, 0.146], ["O", "8j", 0.0811, 0.137, 0.7812], ["O", "8j", 0.1209, 0.2338, 0.913], ["O", "8j", 0.13, 0.3864, 0.392]], "relaxed_in": "r²SCAN+U (U = 2.5 eV on Fe)", "starting_structure": "a calculated one from the Alexandria database"}, "values": {"is_altermagnet": false, "largest_spin_moment_within_a_sphere_μB": 3.87}, "ground_state": {"method": "r²SCAN+U", "program": "dft", "energy_above_hull_meV_per_atom": 171, "magnetic_order": "antiferromagnetic"}, "notes_on_the_results": {"notes": ["In the calculated order, spins are parallel out to 4.14 Å, and opposed in all of the Fe1–Fe1 pairs at 4.58 Å and in all of the Fe2–Fe2 pairs at 4.58 Å. An element's sites are numbered as they come in the structure. The real crystal's pattern can be another.", "It isn't an altermagnet, since a translation takes one spin's atoms to the other's, which makes the two spins' bands the same at every k-point. None of the orders that were searched is one.", "The remaining notes are on the crystal's structure and ground state.", "The crystal holds O₂ or O₃ units that are hardly reduced. They gain from oxygen's fitted energy without having reacted, so it looks more stable than it is."]}}